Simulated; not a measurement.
{"formula": "ZrTeO5", "space_group": "C2/c", "property": "Seebeck coefficient against doping and temperature", "of": {"carriers": "electrons"}, "method": {"name": "Boltzmann equation at a constant relaxation time, on r²SCAN's bands with spin–orbit coupling", "program": "The DFT code and BoltzTraP2 26.3.1", "known_error": "In our only tests with gaps over 1 eV in r²SCAN, on three oxides and TiCoSb, whose gaps reach 2.2 eV, it fell short of all 14 measured coefficients, typically by a third."}, "notes": ["BoltzTraP2 interpolated the bands from 262 k-points that symmetry leaves distinct, and misses further points near the edges by about 1 meV.", "Each mass is that of one parabolic band with as many electrons and the same conductivity or Seebeck coefficient.", "The values without an axis are for grains of all orientations side by side. In so low a symmetry the axes are the conductivity's principal ones, which are found anew at each doping and temperature.", "While one sign of carrier conducts, the coefficient depends on how the relaxation time changes with energy, and not on its length. The second set of values has scattering in proportion to the density of states, which in doped crystals missed measurements by more, nearly always falling short, and sometimes had the wrong sign.", "Doping only moves the Fermi level in the static crystal's bands, which is crude at 10²¹ per cm³. Phonon drag and polarons are left out, and whether the crystal can be so doped or so heated isn't calculated.", "The remaining notes are on the crystal's structure and ground state.", "The gap in r²SCAN is typically 20 to 30% too narrow, by our tests."], "caution": "Some of these results are doubtful; see the notes after them.", "values": {"net_doping_per_cm3": [1e+18, 1e+19, 1e+20, 1e+21], "seebeck_coefficient_microvolt_per_K": {"300 K": [-427, -235, -82, null], "600 K": [-519, -322, -144, null], "900 K": [-574, -377, -191, -72]}, "seebeck_coefficient_with_scattering_by_density_of_states_microvolt_per_K": {"300 K": [-376, -189, -53, null], "600 K": [-468, -273, -103, null], "900 K": [-520, -324, -141, -8]}, "seebeck_coefficient_by_axis_microvolt_per_K": {"best conducting": {"300 K": [-428, -235, -82, null], "600 K": [-519, -323, -144, null], "900 K": [-574, -377, -191, -71]}, "second": {"300 K": [-427, -234, -81, null], "600 K": [-518, -322, -143, null], "900 K": [-573, -376, -189, -71]}, "third": {"300 K": [-425, -233, -81, null], "600 K": [-517, -321, -144, null], "900 K": [-575, -378, -193, -79]}}, "conductivity_over_relaxation_time_1e18_per_ohm_m_s": {"300 K": [0.053, 0.52, 5.0, null], "600 K": [0.051, 0.51, 4.9, null], "900 K": [0.049, 0.49, 4.8, 41]}, "conductivity_over_relaxation_time_by_axis_1e18_per_ohm_m_s": {"best conducting": {"300 K": [0.087, 0.87, 8.4, null], "600 K": [0.085, 0.85, 8.2, null], "900 K": [0.082, 0.82, 8.0, 68]}, "second": {"300 K": [0.046, 0.46, 4.4, null], "600 K": [0.045, 0.45, 4.3, null], "900 K": [0.043, 0.43, 4.2, 34]}, "third": {"300 K": [0.024, 0.24, 2.3, null], "600 K": [0.023, 0.23, 2.2, null], "900 K": [0.022, 0.22, 2.2, 20]}}, "fermi_level_above_the_conduction_band_bottom_eV": {"300 K": [-0.06, 0.0, 0.12, null], "600 K": [-0.18, -0.06, 0.1, null], "900 K": [-0.32, -0.14, 0.07, 0.49]}, "conductivity_mass_in_electron_masses": {"300 K": [0.54, 0.54, 0.56, null], "600 K": [0.55, 0.56, 0.57, null], "900 K": [0.57, 0.57, 0.59, 0.69]}, "seebeck_mass_in_electron_masses": {"300 K": [0.6, 0.6, 0.61, null], "600 K": [0.61, 0.61, 0.62, null], "900 K": [0.62, 0.62, 0.64, 0.83]}, "highest_power_factor_over_relaxation_time_1e10_W_per_m_K2_s": {"300 K": 3.7, "600 K": 10, "900 K": 21}, "doping_at_that_power_factor_per_cm3": {"300 K": 4e+19, "600 K": 1e+20, "900 K": 1e+21}, "seebeck_coefficient_at_that_power_factor_microvolt_per_K": {"300 K": -128, "600 K": -131, "900 K": -72}, "with_a_coefficient_of_at_least_100_microvolt_per_K": {"highest_power_factor_over_relaxation_time_1e10_W_per_m_K2_s": {"900 K": 19}, "doping_at_that_power_factor_per_cm3": {"900 K": 4e+20}, "seebeck_coefficient_at_that_power_factor_microvolt_per_K": {"900 K": -100}}, "gap_of_these_bands_eV": 2.57}, "structure": {"cell": {"a": 8.547, "b": 6.223, "c": 7.372, "beta": 115.44}, "sites": [["Zr", "4e", 0, 0.4632, 0.25], ["Te", "4a", 0, 0, 0], ["O", "4e", 0, 0.1014, 0.25], ["O", "8f", 0.012, 0.3028, 0.9667], ["O", "8f", 0.2407, 0.0226, 0.6251]], "relaxed_in": "r²SCAN", "starting_structure": "a guess, made by putting other elements into another crystal's structure, and relaxing or resizing it with learned potentials"}, "ground_state": {"method": "r²SCAN", "program": "dft", "energy_above_hull_meV_per_atom": 0, "magnetic_order": "none"}, "notes_on_the_results": {"notes": ["The bands have a gap of 2.57 eV, against a gap of 2.56 eV without spin–orbit coupling.", "Within 0.3 eV of their bottom, the conduction bands have minima at the zone-boundary point k = (1, 0, 0) (one valley). Here k is in the reciprocal axes of the conventional cell. Valleys with a barrier of under 15 meV between them count as one.", "A null Seebeck coefficient at one doping is where the Fermi level would lie over 0.5 eV beyond the gap, which wasn't calculated.", "The highest power factor is sought among the dopings of 10¹⁷ to 10²¹ per cm³ that give the coefficient the carriers' own sign, and leave the Fermi level within 0.5 eV of the gap. At 900 K it is still rising at one of those limits. At 900 K its coefficient is under 100 μV/K in size, so the carriers' own conduction of heat would leave a poor thermoelectric."]}, "run_times": {"this_property": ["r²SCAN+SOC single point with band energies, 3 runs (14 atoms, 63 k-points): from 20 s (bands at 65 k-points) to 34 s (bands at 165 k-points) on 16 vCPUs (Intel Xeon), summing to 85 s.", "BoltzTraP2, band interpolation and Boltzmann transport (14 atoms, 9 bands, 262 irreducible k-points): 5 s on 4 vCPUs (Intel Xeon).", "BoltzTraP2, band interpolation and search for valleys (14 atoms, 9 bands, 262 irreducible k-points): 3 s on 4 vCPUs (Intel Xeon).", "Together these used 23 vCPU-minutes."]}}